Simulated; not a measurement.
{"formula": "Zn2MnS3", "space_group": "Cc", "property": "magnetic ordering temperature, exchange couplings and magnons", "method": {"name": "r²SCAN linear response, with a classical Monte Carlo", "program": "The DFT code and UppASD 6.0.2"}, "notes": ["The spins are turned slightly, with all the electrons free to relax, and the energy is mapped on E = −Σ J e·e over pairs of unit vectors, so a positive J favours parallel spins.", "The magnons are from linear spin-wave theory without anisotropy.", "The Curie–Weiss temperature is much rougher than an ordering temperature, and can have the wrong sign where couplings compete.", "A coupling's neighbours are the number of such pairs that an atom of its first site has, on average.", "With the same couplings, quantum spins S would have mean-field and Curie–Weiss temperatures (S + 1)/S times as large as these classical ones.", "The remaining notes are on the crystal's structure and ground state.", "r²SCAN can choose the wrong magnetic order, or give one to a crystal that really has none."], "caution": "Some of these results are doubtful; see the notes after them.", "values": {"neel_temperature_K": 40, "mean_field_temperature_K": 235, "curie_weiss_temperature_K": -243, "model_keeps_the_order": true, "magnon_bandwidth_meV": 25, "fastest_magnon_speed_km_per_s": 13, "slowest_magnon_speed_km_per_s": 0.61, "mean_spins_with_what_they_induce_μB": {"Mn": 4.93}, "chief_couplings": [{"pair": "Mn–Mn", "distance_Å": 3.84, "neighbours": 2, "spins": "opposed", "J_meV": -29.2}, {"pair": "Mn–Mn", "distance_Å": 6.68, "neighbours": 10, "spins": "half opposed", "J_meV": {"from": -0.22, "to": -0.15}}, {"pair": "Mn–Mn", "distance_Å": 7.71, "neighbours": 2, "spins": "opposed", "J_meV": -1.0}]}, "structure": {"cell": {"a": 6.68, "b": 11.579, "c": 6.645, "beta": 109.29}, "sites": [["Zn", "4a", 0.0001, 0.0836, -0.0002], ["Zn", "4a", 0, 0.2475, 0.5], ["Mn", "4a", 0.501, 0.083, 0.4997], ["S", "4a", 0.1185, 0.0822, 0.3723], ["S", "4a", 0.1286, 0.2463, 0.8732], ["S", "4a", 0.1298, 0.412, 0.3804]], "relaxed_in": "r²SCAN", "starting_structure": "a calculated one from the Alexandria database"}, "ground_state": {"method": "r²SCAN", "program": "dft", "energy_above_hull_meV_per_atom": 13, "magnetic_order": "antiferromagnetic"}, "notes_on_the_results": {"notes": ["In this calculation it is an insulator.", "All of one atom's couplings add up to: Mn +60.9 meV. In such a sum each counts as positive where it favours this order. The model fades them out between 7 and 14 Å, and each sum is of the faded ones, though the chief couplings are given whole. In the model, parallel spins lie 62 meV per spin above this order, with the structure held.", "This order isn't quite stable in the model, but cooling it in UppASD finds nothing that is lower by a thousandth of its energy.", "In one direction its order has next to no stiffness, since its layers or chains are hardly coupled or since couplings cancel, and a lone layer or chain of such spins never quite orders. So the Monte Carlo's figure is only an estimate: the temperature at which the order spreads across the finite sample that was simulated, or across one of its layers. Whether and where the real crystal orders would depend on its anisotropy and on quantum fluctuations, which are left out.", "The response is on a k-mesh of 60 points, with a smearing of 0.05 eV.", "For Cr, Mn, Fe and Ni, r²SCAN's couplings are usually too strong (judging by Alaei et al., arXiv:2504.15764). Classical spins order too low, which partly hides that in the temperature.", "The remaining notes are on the crystal's structure and ground state.", "Without a U, the gap in r²SCAN of a compound with moments on an open d shell can be several times too narrow."]}, "run_times": {"this_property": ["r²SCAN single point (24 atoms, 32 k-points, spin-polarised, light settings): 21 s on 16 vCPUs (AMD EPYC).", "r²SCAN single point with exchange couplings (24 atoms, 60 k-points, spin-polarised): 10 min on 16 vCPUs (Intel Xeon).", "UppASD, classical Heisenberg Monte Carlo temperature scan with the model's ground state and spin waves (4 spins and 220 couplings per cell, supercells of some thousands of spins): 88 s on 2 vCPUs (AMD EPYC).", "UppASD, classical Heisenberg Monte Carlo temperature scan with the model's ground state and spin waves, repeated with runs 16 times as long (4 spins and 220 couplings per cell, supercells of some thousands of spins): 6.4 min on 4 vCPUs (AMD EPYC).", "Together these used 3.3 vCPU-hours."]}}